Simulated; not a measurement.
{"formula": "LuGaO3", "space_group": "P6_3/mmc", "property": "dielectric response", "method": {"name": "r²SCAN perturbation theory, at 0 K", "program": "dft", "known_error": "In our tests against measurements, in r²SCAN, electronic permittivities of main-group and closed-shell compounds were typically 4% too high (65 crystals), and static ones from 20 to 40 were 16% off (20, mostly measured at room temperature)."}, "notes": ["The indices and the reflectance, at normal incidence, hold well below the gap and above the vibrations, and the polarisability is by Clausius and Mossotti's relation. A single permittivity is a mean over directions, and the single index and the reflectance follow from the mean electronic permittivity. The principal indices are listed lowest first, and the birefringence is their spread.", "Tensors have x along a and y in the plane of a and b, and a Born tensor is that of the atom at its site's listed position, with a row for each direction of the field. An element's sites are numbered in the structure's order.", "The listed frequencies are harmonic, at Γ and transverse, with each degenerate set given once. Stability away from Γ wasn't calculated.", "The remaining notes are on the crystal's structure and ground state.", "Another structure of this formula, one from the Materials Project in space group P6_3cm, lies 23 meV per atom below the crystal.", "The gap in r²SCAN is typically 20 to 30% too narrow, by our tests."], "structure": {"cell": {"a": 3.432, "c": 11.675}, "sites": [["Lu", "2a", 0, 0, 0], ["Ga", "2c", "1/3", "2/3", 0.25], ["O", "2b", 0, 0, 0.25], ["O", "4f", "1/3", "2/3", 0.087]], "relaxed_in": "r²SCAN", "starting_structure": "a calculated one from the Alexandria database"}, "values": {"static_permittivity": 20.3, "electronic_permittivity": 3.95, "ionic_permittivity": 16.3, "refractive_index": 1.99, "principal_refractive_indices": [1.975, 1.994, 1.994], "birefringence": 0.019, "reflectance_below_the_gap": 0.109, "electronic_polarisability_Å3_per_formula_unit": 7.05, "static_permittivity_tensor": [[12.5, 0, 0], [0, 12.5, 0], [0, 0, 35.9]], "electronic_permittivity_tensor": [[3.98, 0, 0], [0, 3.98, 0], [0, 0, 3.9]], "born_charges_e": [{"site": "Lu", "mean": 3.81, "tensor": [[3.99, 0, 0], [0, 3.99, 0], [0, 0, 3.45]]}, {"site": "Ga", "mean": 3.1, "tensor": [[2.91, 0, 0], [0, 2.91, 0], [0, 0, 3.47]]}, {"site": "O1", "mean": -2.17, "tensor": [[-2.31, 0, 0], [0, -2.31, 0], [0, 0, -1.91]]}, {"site": "O2", "mean": -2.37, "tensor": [[-2.3, 0, 0], [0, -2.3, 0], [0, 0, -2.51]]}], "infrared_active_frequencies_cm-1": [105, 127, 338, 360, 471, 562], "permittivity_that_each_adds": [9.46, 0.09, 5.32, 0.76, 0.24, 0.45], "other_optical_frequencies_cm-1": [75, 117, 127, 179, 351, 413, 429, 446, 489, 654, 674, 719], "highest_polar_longitudinal_frequency_cm-1": 701}, "ground_state": {"method": "r²SCAN", "program": "dft", "energy_above_hull_meV_per_atom": 36, "magnetic_order": "none"}, "notes_on_the_results": {"notes": ["Of the 16.3 that the ions add to the mean permittivity, 9.46 comes from the vibration at 105 cm⁻¹ (kinetic energy 57% O, 31% Lu and 12% Ga) and 5.32 from that at 338 cm⁻¹ (84% O). The polar vibrations' mean frequency, weighted by what each adds and taken over inverse squares, is 133 cm⁻¹.", "The lowest optical vibration's kinetic energy is 93% Lu, and the highest one's 86% O and 14% Ga.", "The structure's symmetry forbids piezoelectricity."]}, "run_times": {"this_property": ["r²SCAN DFPT Γ-point phonons, permittivity and Born charges with their ground state (10 atoms, 98 k-points, further k-points of its own for the field's response): 19 s on 16 vCPUs (AMD EPYC)."]}}